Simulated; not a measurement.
{"material": "amorphous Ga₀.₇La₀.₃O₁.₅ on Si", "family": "amorphous insulators on silicon, germanium and other cubic channels", "design": {"channel": "Si", "host": "Ga", "guest": "La", "share": 0.3, "nitrogen": 0}, "what": "one periodic stack of amorphous Ga₀.₇La₀.₃O₁.₅ and Si(001), with two interfaces", "formula": "Ga35La15O91Si88", "method": "A stack is periodic, with two abrupt interfaces on Si(001), and has no native oxide, interlayer, hydrogen or fixed charge. The insulator has just enough extra anions to take the electrons of the faces' cut bonds. The insulator was melted and quenched between the faces by the learned potential PET-MAD, with every mass set to 25 u, under restraints that keep the channel whole, its back bonds free of anions, the anions apart and the film unpolarised. Then r²SCAN relaxed it for up to about eight steps at one k-point, with the channel's inner planes held, and lined up the two sides by the potentials at their atoms. The insulator's edges are medians over 6 cells of the glass alone, which PET-MAD quenched and r²SCAN relaxed. They are from PBE0 with 1/ε∞ of exact exchange, in one snapshot of PET-MAD's zero-point and 300 K vibrations. The channel's edges are HSE06's at r²SCAN's lattice, with the valence edge raised as spin–orbit coupling raises r²SCAN's. The code is our DFT code, but for the channel's lattice and spin–orbit shift and the glass's ε∞, which are VASP's.", "check_against_measurements": {"summary": "This method failed its check, against internal photoemission from one group on 12 channels and photoemission from seven groups on silicon. Between channels, a change in the insulator's conduction edge over the channel's valence edge was 0.68 eV off (root mean square), where 0.5 was allowed and predicting no change gives 0.70. A change of insulator was 0.69 eV off for electrons, against 0.64, and 0.87 for holes, against 0.92. Without silica, both were about twice as far off as predicting no change. Against internal photoemission, the conduction edges of insulators other than silica lay 0.5 eV too low on silicon, on average, and 0.5 eV too high on germanium. Barriers for holes were 0.7 eV too high on average, and Al₂O₃'s and HfO₂'s on silicon 0.9 to 2.3 eV too high. Nine of the alloy channels weren't compared, SiGe among them. The channel's gap, which the barrier for electrons subtracts, is unchecked, as are the density, the permittivity and the bonds.", "properties": {}}, "caveats": ["The potential feels no long-range field, and it sets where the ions near the interface end up, and so the interface's dipole. Melting eight pairs again in r²SCAN moved their mean barriers by up to 0.7 eV, and the standard errors leave that out.", "A stack has a gap if r²SCAN gives it over 0.3 eV at its one k-point. The others are averaged in, and the mean is unsound if they are the majority.", "By our own rule, a cell is partly crystallised if its cations' strongest Bragg peak is over half a perfect crystal's. Glassy ones have 0.15 to 0.4 of it, and some lie between.", "The hybrid's gaps of these glasses can miss those of real films by about 2 eV either way. Silica's is 9.9 eV against a measured 8.9 (Afanas'ev and Stesmans, 2000)."], "this_stack": {"electron_barrier_ev": 0.181, "hole_barrier_ev": 3.767, "r2scan_gap_at_one_k_point_ev": 0.722}, "mean_of_all_stacks": {"electron_barrier_ev": 0.481, "hole_barrier_ev": 3.467, "percent_with_a_gap": 90.0}, "partly_crystallised": false, "strongest_bragg_peak_of_the_cations": 0.2, "mean_atom_of_the_channel_faces": {"bonds_to_insulator_anions": 2.062, "bonds_to_insulator_cations": 0.062, "bonds_along_the_face": 0.0, "share_with_under_four_bonds": 0.0}, "largest_force_left_ev_angstrom": 0.04, "quench_ps": 14.1, "structure_from_learned_potential": {"lattice_angstrom": [[10.88, 0.0, 0.0], [0.0, 10.88, 0.0], [0.0, 0.0, 32.485]], "sites_fractional": [["Si", 0.989, 0.9909, 0.4222], ["Si", 0.2758, 0.2769, 0.4188], ["Si", 0.9801, 0.4715, 0.4187], ["Si", 0.2782, 0.7664, 0.4244], ["Si", 0.4947, 0.9674, 0.423], ["Si", 0.7682, 0.268, 0.4202], ["Si", 0.495, 0.4848, 0.4144], ["Si", 0.789, 0.7747, 0.4174], ["Si", 0.1269, 0.3728, 0.3768], ["Si", 0.3844, 0.1215, 0.3821], ["Si", 0.1314, 0.8754, 0.3818], ["Si", 0.3773, 0.6289, 0.3778], ["Si", 0.6338, 0.373, 0.3749], ["Si", 0.877, 0.125, 0.3786], ["Si", 0.6338, 0.8723, 0.3771], ["Si", 0.8835, 0.6225, 0.3774], ["Si", 0.0009, 0.2478, 0.3353], ["Si", 0.2529, 0.0017, 0.3379], ["Si", 0.0073, 0.7526, 0.3366], ["Si", 0.2505, 0.5029, 0.3357], ["Si", 0.5016, 0.247, 0.336], ["Si", 0.7514, 0.0036, 0.3353], ["Si", 0.5034, 0.7506, 0.3353], ["Si", 0.7529, 0.5046, 0.3346], ["Si", 0.125, 0.125, 0.293], ["Si", 0.375, 0.375, 0.293], ["Si", 0.125, 0.625, 0.293], ["Si", 0.375, 0.875, 0.293], ["Si", 0.625, 0.125, 0.293], ["Si", 0.875, 0.375, 0.293], ["Si", 0.625, 0.625, 0.293], ["Si", 0.875, 0.875, 0.293], ["Si", 0.0, 0.0, 0.2512], ["Si", 0.25, 0.25, 0.2512], ["Si", 0.0, 0.5, 0.2512], ["Si", 0.25, 0.75, 0.2512], ["Si", 0.5, 0.0, 0.2512], ["Si", 0.75, 0.25, 0.2512], ["Si", 0.5, 0.5, 0.2512], ["Si", 0.75, 0.75, 0.2512], ["Si", 0.125, 0.375, 0.2093], ["Si", 0.375, 0.125, 0.2093], ["Si", 0.125, 0.875, 0.2093], ["Si", 0.375, 0.625, 0.2093], ["Si", 0.625, 0.375, 0.2093], ["Si", 0.875, 0.125, 0.2093], ["Si", 0.625, 0.875, 0.2093], ["Si", 0.875, 0.625, 0.2093], ["Si", 0.0, 0.25, 0.1675], ["Si", 0.25, 0.0, 0.1675], ["Si", 0.0, 0.75, 0.1675], ["Si", 0.25, 0.5, 0.1675], ["Si", 0.5, 0.25, 0.1675], ["Si", 0.75, 0.0, 0.1675], ["Si", 0.5, 0.75, 0.1675], ["Si", 0.75, 0.5, 0.1675], ["Si", 0.125, 0.125, 0.1256], ["Si", 0.375, 0.375, 0.1256], ["Si", 0.125, 0.625, 0.1256], ["Si", 0.375, 0.875, 0.1256], ["Si", 0.625, 0.125, 0.1256], ["Si", 0.875, 0.375, 0.1256], ["Si", 0.625, 0.625, 0.1256], ["Si", 0.875, 0.875, 0.1256], ["Si", 0.002, 0.9991, 0.0835], ["Si", 0.2501, 0.2486, 0.0845], ["Si", 0.0022, 0.5009, 0.0827], ["Si", 0.2526, 0.7452, 0.0835], ["Si", 0.5057, 0.9968, 0.0832], ["Si", 0.751, 0.2453, 0.0822], ["Si", 0.5051, 0.4983, 0.0823], ["Si", 0.7518, 0.7462, 0.0826], ["Si", 0.1331, 0.3783, 0.0421], ["Si", 0.376, 0.1246, 0.0435], ["Si", 0.1312, 0.8745, 0.0423], ["Si", 0.3813, 0.6251, 0.0405], ["Si", 0.6246, 0.3679, 0.0388], ["Si", 0.879, 0.1202, 0.04], ["Si", 0.6363, 0.8774, 0.0405], ["Si", 0.877, 0.6213, 0.0381], ["Si", 0.9984, 0.2632, 0.0014], ["Si", 0.279, 0.9771, 0.0015], ["Si", 0.9945, 0.7696, 0.9995], ["Si", 0.2766, 0.4831, 0.9986], ["Si", 0.4731, 0.2635, 0.9986], ["Si", 0.7846, 0.9871, 0.9889], ["Si", 0.4865, 0.7701, 0.9997], ["Si", 0.7793, 0.4585, 0.9977], ["O", 0.1926, 0.2685, 0.7612], ["Ga", 0.5159, 0.9614, 0.6343], ["O", 0.5674, 0.4835, 0.5418], ["O", 0.7321, 0.7278, 0.4618], ["La", 0.9185, 0.7276, 0.845], ["O", 0.1235, 0.4076, 0.6035], ["Ga", 0.9602, 0.0134, 0.822], ["Ga", 0.5136, 0.1816, 0.691], ["Ga", 0.7079, 0.4158, 0.57], ["O", 0.0878, 0.6965, 0.5482], ["O", 0.0817, 0.7618, 0.7924], ["O", 0.8298, 0.991, 0.7848], ["O", 0.713, 0.5559, 0.6046], ["O", 0.3858, 0.8688, 0.433], ["Ga", 0.8213, 0.4428, 0.8976], ["La", 0.3236, 0.6493, 0.687], ["Ga", 0.7751, 0.8506, 0.7566], ["O", 0.9084, 0.8973, 0.7166], ["O", 0.5141, 0.1872, 0.9592], ["Ga", 0.1405, 0.1438, 0.4983], ["O", 0.8085, 0.6872, 0.6725], ["O", 0.8519, 0.3232, 0.589], ["O", 0.6091, 0.8229, 0.624], ["O", 0.2596, 0.0469, 0.5182], ["Ga", 0.2442, 0.6863, 0.5225], ["O", 0.3976, 0.0295, 0.8323], ["La", 0.1712, 0.3505, 0.9061], ["Ga", 0.528, 0.4022, 0.8702], ["Ga", 0.6603, 0.583, 0.4991], ["O", 0.8408, 0.0739, 0.9485], ["O", 0.6902, 0.3506, 0.8741], ["La", 0.7416, 0.7204, 0.9395], ["Ga", 0.672, 0.8581, 0.4964], ["O", 0.4714, 0.3614, 0.7028], ["La", 0.348, 0.2312, 0.8076], ["Ga", 0.1171, 0.777, 0.5966], ["O", 0.6272, 0.1315, 0.802], ["O", 0.2249, 0.5361, 0.9539], ["O", 0.4549, 0.026, 0.5856], ["O", 0.3703, 0.3705, 0.9842], ["O", 0.2971, 0.6443, 0.8113], ["O", 0.8385, 0.6998, 0.7719], ["O", 0.3499, 0.2905, 0.5672], ["Ga", 0.4474, 0.5753, 0.8143], ["O", 0.7493, 0.9854, 0.5197], ["Ga", 0.094, 0.006, 0.6383], ["O", 0.6398, 0.8339, 0.7194], ["O", 0.6032, 0.7292, 0.524], ["O", 0.2397, 0.707, 0.4676], ["La", 0.5118, 0.6633, 0.5833], ["La", 0.4333, 0.3536, 0.5043], ["Ga", 0.6479, 0.7435, 0.6714], ["Ga", 0.3173, 0.9597, 0.5595], ["O", 0.2367, 0.2529, 0.4666], ["O", 0.5303, 0.8726, 0.882], ["La", 0.6399, 0.4252, 0.7498], ["O", 0.1938, 0.1516, 0.8813], ["O", 0.5681, 0.2096, 0.5368], ["Ga", 0.656, 0.1119, 0.5019], ["O", 0.8918, 0.3641, 0.9901], ["La", 0.7945, 0.2245, 0.6582], ["O", 0.2902, 0.5252, 0.5371], ["Ga", 0.9499, 0.7795, 0.679], ["O", 0.0845, 0.0419, 0.7838], ["O", 0.3983, 0.195, 0.6464], ["O", 0.0558, 0.6713, 0.704], ["O", 0.2038, 0.3919, 0.836], ["O", 0.0482, 0.7369, 0.9535], ["O", 0.9056, 0.1598, 0.7246], ["La", 0.2434, 0.2685, 0.6935], ["O", 0.6375, 0.0894, 0.8767], ["O", 0.2124, 0.4744, 0.6898], ["O", 0.8743, 0.3702, 0.4331], ["O", 0.3942, 0.5033, 0.6247], ["O", 0.0975, 0.6157, 0.875], ["Ga", 0.0938, 0.5154, 0.6517], ["O", 0.1921, 0.9337, 0.5994], ["O", 0.5211, 0.6265, 0.7662], ["O", 0.3872, 0.3812, 0.4281], ["O", 0.3931, 0.8846, 0.6663], ["Ga", 0.1622, 0.5537, 0.8259], ["O", 0.6943, 0.2206, 0.4603], ["O", 0.5654, 0.9846, 0.468], ["La", 0.4084, 0.0803, 0.9098], ["O", 0.6013, 0.3222, 0.6133], ["La", 0.2371, 0.8654, 0.8212], ["O", 0.3404, 0.789, 0.5547], ["Ga", 0.7349, 0.9983, 0.9094], ["O", 0.047, 0.9144, 0.8578], ["Ga", 0.3274, 0.9678, 0.7097], ["Ga", 0.2874, 0.4342, 0.5866], ["Ga", 0.456, 0.7331, 0.9004], ["Ga", 0.7319, 0.2081, 0.8427], ["O", 0.8857, 0.8826, 0.4324], ["Ga", 0.8058, 0.5297, 0.65], ["Ga", 0.1736, 0.6715, 0.9224], ["O", 0.0385, 0.5249, 0.4604], ["O", 0.6203, 0.8609, 0.7976], ["La", 0.0018, 0.4881, 0.5248], ["O", 0.9652, 0.3761, 0.8812], ["O", 0.7936, 0.497, 0.521], ["O", 0.9457, 0.4483, 0.6616], ["O", 0.0411, 0.0624, 0.4616], ["O", 0.0205, 0.1558, 0.6305], ["O", 0.8819, 0.8654, 0.9853], ["O", 0.4969, 0.4105, 0.8106], ["Ga", 0.518, 0.7952, 0.7587], ["O", 0.6673, 0.9376, 0.9587], ["O", 0.3555, 0.844, 0.7495], ["Ga", 0.4788, 0.2038, 0.5923], ["O", 0.6171, 0.0806, 0.6567], ["O", 0.3857, 0.8767, 0.9879], ["O", 0.3935, 0.1138, 0.7273], ["O", 0.7051, 0.4257, 0.6804], ["O", 0.8161, 0.8627, 0.8906], ["O", 0.0591, 0.2581, 0.533], ["O", 0.5519, 0.5192, 0.4596], ["Ga", 0.0163, 0.2687, 0.5873], ["Ga", 0.5656, 0.9842, 0.8327], ["O", 0.9984, 0.8596, 0.6321], ["O", 0.4098, 0.2913, 0.8817], ["La", 0.0175, 0.3053, 0.8036], ["O", 0.4931, 0.5792, 0.8713], ["O", 0.7453, 0.4936, 0.9502], ["O", 0.1525, 0.0152, 0.6944], ["O", 0.7939, 0.2982, 0.7918], ["O", 0.5374, 0.6141, 0.6737], ["O", 0.2349, 0.026, 0.9569], ["O", 0.1743, 0.6569, 0.6317], ["La", 0.0485, 0.0425, 0.9191], ["Ga", 0.5367, 0.4368, 0.6539], ["Ga", 0.0111, 0.0281, 0.7326], ["O", 0.5232, 0.7063, 0.9541], ["Ga", 0.0016, 0.6581, 0.7571], ["O", 0.7972, 0.6033, 0.8824], ["O", 0.8932, 0.1396, 0.8522], ["O", 0.2916, 0.7705, 0.8998], ["Ga", 0.7606, 0.1471, 0.7617], ["O", 0.6614, 0.2177, 0.7213], ["O", 0.0663, 0.2279, 0.9587], ["O", 0.0289, 0.5214, 0.7904]]}, "structure_after_r2scan": {"lattice_angstrom": [[10.88, 0.0, 0.0], [0.0, 10.88, 0.0], [0.0, 0.0, 32.485]], "sites_fractional": [["Si", 0.9822, 0.9937, 0.4212], ["Si", 0.2688, 0.2794, 0.4175], ["Si", 0.9769, 0.4739, 0.4176], ["Si", 0.2723, 0.7707, 0.4225], ["Si", 0.488, 0.9701, 0.4208], ["Si", 0.7641, 0.2718, 0.4202], ["Si", 0.4893, 0.4864, 0.413], ["Si", 0.7829, 0.7781, 0.4171], ["Si", 0.1225, 0.375, 0.3757], ["Si", 0.3792, 0.124, 0.3816], ["Si", 0.1267, 0.8791, 0.3814], ["Si", 0.3726, 0.6308, 0.3774], ["Si", 0.6304, 0.3753, 0.3749], ["Si", 0.8716, 0.1276, 0.3786], ["Si", 0.6297, 0.8744, 0.3764], ["Si", 0.8789, 0.625, 0.3776], ["Si", 0.9985, 0.2471, 0.3349], ["Si", 0.2513, 0.0014, 0.3372], ["Si", 0.0055, 0.7528, 0.3364], ["Si", 0.2495, 0.5026, 0.335], ["Si", 0.5004, 0.2472, 0.3357], ["Si", 0.7504, 0.0035, 0.3349], ["Si", 0.5018, 0.7498, 0.3348], ["Si", 0.7521, 0.5044, 0.3343], ["Si", 0.125, 0.125, 0.293], ["Si", 0.375, 0.375, 0.293], ["Si", 0.125, 0.625, 0.293], ["Si", 0.375, 0.875, 0.293], ["Si", 0.625, 0.125, 0.293], ["Si", 0.875, 0.375, 0.293], ["Si", 0.625, 0.625, 0.293], ["Si", 0.875, 0.875, 0.293], ["Si", 0.0, 0.0, 0.2512], ["Si", 0.25, 0.25, 0.2512], ["Si", 0.0, 0.5, 0.2512], ["Si", 0.25, 0.75, 0.2512], ["Si", 0.5, 0.0, 0.2512], ["Si", 0.75, 0.25, 0.2512], ["Si", 0.5, 0.5, 0.2512], ["Si", 0.75, 0.75, 0.2512], ["Si", 0.125, 0.375, 0.2093], ["Si", 0.375, 0.125, 0.2093], ["Si", 0.125, 0.875, 0.2093], ["Si", 0.375, 0.625, 0.2093], ["Si", 0.625, 0.375, 0.2093], ["Si", 0.875, 0.125, 0.2093], ["Si", 0.625, 0.875, 0.2093], ["Si", 0.875, 0.625, 0.2093], ["Si", 0.0, 0.25, 0.1675], ["Si", 0.25, 0.0, 0.1675], ["Si", 0.0, 0.75, 0.1675], ["Si", 0.25, 0.5, 0.1675], ["Si", 0.5, 0.25, 0.1675], ["Si", 0.75, 0.0, 0.1675], ["Si", 0.5, 0.75, 0.1675], ["Si", 0.75, 0.5, 0.1675], ["Si", 0.125, 0.125, 0.1256], ["Si", 0.375, 0.375, 0.1256], ["Si", 0.125, 0.625, 0.1256], ["Si", 0.375, 0.875, 0.1256], ["Si", 0.625, 0.125, 0.1256], ["Si", 0.875, 0.375, 0.1256], ["Si", 0.625, 0.625, 0.1256], ["Si", 0.875, 0.875, 0.1256], ["Si", 0.9976, 0.0026, 0.0838], ["Si", 0.248, 0.2507, 0.0845], ["Si", 0.0001, 0.5023, 0.0827], ["Si", 0.2495, 0.7473, 0.0835], ["Si", 0.5023, 0.9988, 0.0832], ["Si", 0.748, 0.2481, 0.0826], ["Si", 0.5017, 0.5001, 0.0822], ["Si", 0.7487, 0.7489, 0.0828], ["Si", 0.128, 0.378, 0.0419], ["Si", 0.3727, 0.1266, 0.0434], ["Si", 0.1242, 0.8764, 0.043], ["Si", 0.3741, 0.6249, 0.04], ["Si", 0.6198, 0.3689, 0.0388], ["Si", 0.8715, 0.1214, 0.0403], ["Si", 0.6311, 0.878, 0.0402], ["Si", 0.8723, 0.6233, 0.0385], ["Si", 0.988, 0.2648, 0.0028], ["Si", 0.2718, 0.979, 0.0029], ["Si", 0.9836, 0.7749, 0.0004], ["Si", 0.2676, 0.4833, 0.9981], ["Si", 0.4673, 0.2664, 0.998], ["Si", 0.7675, 0.99, 0.991], ["Si", 0.4777, 0.7716, 0.9999], ["Si", 0.7735, 0.4622, 0.9984], ["O", 0.1641, 0.2895, 0.7585], ["Ga", 0.4846, 0.9687, 0.6352], ["O", 0.551, 0.4902, 0.5406], ["O", 0.7232, 0.7337, 0.4618], ["La", 0.8926, 0.7392, 0.8444], ["O", 0.1031, 0.4196, 0.6003], ["Ga", 0.9371, 0.0299, 0.8225], ["Ga", 0.483, 0.1917, 0.6904], ["Ga", 0.6883, 0.424, 0.5699], ["O", 0.0695, 0.7051, 0.5465], ["O", 0.0571, 0.7905, 0.7915], ["O", 0.8081, 0.0076, 0.7833], ["O", 0.6789, 0.5585, 0.6069], ["O", 0.3818, 0.8703, 0.4324], ["Ga", 0.7954, 0.4524, 0.8973], ["La", 0.299, 0.6625, 0.6868], ["Ga", 0.7493, 0.8669, 0.756], ["O", 0.8798, 0.9145, 0.7146], ["O", 0.5049, 0.1933, 0.9572], ["Ga", 0.1248, 0.155, 0.4969], ["O", 0.784, 0.7013, 0.6706], ["O", 0.8286, 0.3282, 0.5889], ["O", 0.5727, 0.8273, 0.6245], ["O", 0.2451, 0.0602, 0.517], ["Ga", 0.2251, 0.6963, 0.5205], ["O", 0.372, 0.0423, 0.8299], ["La", 0.1388, 0.3479, 0.9064], ["Ga", 0.4994, 0.4112, 0.8696], ["Ga", 0.6467, 0.5907, 0.4979], ["O", 0.8246, 0.0772, 0.9492], ["O", 0.6626, 0.3618, 0.8733], ["La", 0.7313, 0.7273, 0.9412], ["Ga", 0.6585, 0.8649, 0.4953], ["O", 0.4468, 0.3709, 0.7], ["La", 0.315, 0.2403, 0.807], ["Ga", 0.0957, 0.7899, 0.5945], ["O", 0.6017, 0.1452, 0.802], ["O", 0.2093, 0.5327, 0.9532], ["O", 0.4317, 0.0345, 0.5857], ["O", 0.3652, 0.3745, 0.9839], ["O", 0.2684, 0.6516, 0.8117], ["O", 0.8175, 0.7185, 0.7713], ["O", 0.3298, 0.3002, 0.5662], ["Ga", 0.4204, 0.5858, 0.8146], ["O", 0.7296, 0.9906, 0.5217], ["Ga", 0.072, 0.0158, 0.6378], ["O", 0.6138, 0.8444, 0.7189], ["O", 0.5857, 0.7362, 0.522], ["O", 0.228, 0.7147, 0.4658], ["La", 0.4877, 0.673, 0.5798], ["La", 0.418, 0.3601, 0.5033], ["Ga", 0.621, 0.7513, 0.6716], ["Ga", 0.2959, 0.9706, 0.5584], ["O", 0.2247, 0.2612, 0.4653], ["O", 0.4916, 0.8837, 0.8786], ["La", 0.607, 0.4369, 0.7481], ["O", 0.1718, 0.1492, 0.884], ["O", 0.5481, 0.2143, 0.5356], ["Ga", 0.6424, 0.1189, 0.5014], ["O", 0.8862, 0.3686, 0.9892], ["La", 0.7635, 0.2294, 0.6575], ["O", 0.2766, 0.5375, 0.5362], ["Ga", 0.9253, 0.7935, 0.6786], ["O", 0.0562, 0.0691, 0.7838], ["O", 0.3679, 0.2001, 0.6456], ["O", 0.036, 0.6923, 0.7042], ["O", 0.1717, 0.3961, 0.8358], ["O", 0.0347, 0.7448, 0.9536], ["O", 0.878, 0.1764, 0.7233], ["La", 0.2109, 0.2779, 0.6919], ["O", 0.618, 0.0947, 0.8763], ["O", 0.1894, 0.4864, 0.6861], ["O", 0.8718, 0.3728, 0.4333], ["O", 0.3761, 0.5165, 0.6224], ["O", 0.0732, 0.6286, 0.8751], ["Ga", 0.0747, 0.5287, 0.6473], ["O", 0.1678, 0.9473, 0.5973], ["O", 0.4946, 0.6403, 0.7673], ["O", 0.3828, 0.3812, 0.4269], ["O", 0.3597, 0.8951, 0.6672], ["Ga", 0.1359, 0.5592, 0.8275], ["O", 0.6911, 0.2277, 0.4613], ["O", 0.5585, 0.9912, 0.4658], ["La", 0.3875, 0.0908, 0.9099], ["O", 0.577, 0.3264, 0.6132], ["La", 0.2154, 0.873, 0.8251], ["O", 0.3186, 0.8006, 0.5533], ["Ga", 0.7159, 0.008, 0.9107], ["O", 0.0202, 0.9294, 0.8583], ["Ga", 0.2971, 0.9794, 0.7113], ["Ga", 0.2689, 0.4449, 0.5848], ["Ga", 0.4364, 0.7409, 0.901], ["Ga", 0.7042, 0.2196, 0.8426], ["O", 0.8804, 0.8846, 0.4325], ["Ga", 0.7821, 0.5413, 0.6505], ["Ga", 0.1556, 0.6711, 0.9232], ["O", 0.0354, 0.5277, 0.4596], ["O", 0.5981, 0.8765, 0.7965], ["La", 0.9864, 0.4957, 0.5227], ["O", 0.9391, 0.3886, 0.8799], ["O", 0.7784, 0.5094, 0.5228], ["O", 0.9266, 0.4675, 0.6584], ["O", 0.0279, 0.0668, 0.4615], ["O", 0.0039, 0.1688, 0.6304], ["O", 0.8732, 0.8722, 0.9852], ["O", 0.4657, 0.4199, 0.8099], ["Ga", 0.4933, 0.8084, 0.7588], ["O", 0.6525, 0.939, 0.9585], ["O", 0.3301, 0.8558, 0.7505], ["Ga", 0.4541, 0.2109, 0.592], ["O", 0.5869, 0.0868, 0.6571], ["O", 0.3775, 0.8786, 0.9888], ["O", 0.3623, 0.1272, 0.7273], ["O", 0.6869, 0.4319, 0.6802], ["O", 0.7909, 0.8699, 0.8897], ["O", 0.0405, 0.2663, 0.5322], ["O", 0.5427, 0.5218, 0.4588], ["Ga", 0.9944, 0.2775, 0.5863], ["Ga", 0.5399, 0.9964, 0.8322], ["O", 0.9776, 0.8695, 0.6313], ["O", 0.3824, 0.2994, 0.8809], ["La", 0.9837, 0.3217, 0.8007], ["O", 0.4682, 0.5879, 0.8709], ["O", 0.7345, 0.5001, 0.9512], ["O", 0.1246, 0.0266, 0.6946], ["O", 0.7625, 0.3174, 0.7888], ["O", 0.5143, 0.6196, 0.6772], ["O", 0.2256, 0.0263, 0.9581], ["O", 0.1543, 0.6711, 0.6297], ["La", 0.0325, 0.0315, 0.9247], ["Ga", 0.5163, 0.4493, 0.6522], ["Ga", 0.9815, 0.0434, 0.7332], ["O", 0.5115, 0.7125, 0.9531], ["Ga", 0.9826, 0.6809, 0.7573], ["O", 0.773, 0.6132, 0.8821], ["O", 0.867, 0.1616, 0.8483], ["O", 0.2707, 0.7729, 0.9008], ["Ga", 0.7324, 0.1624, 0.7612], ["O", 0.6307, 0.2248, 0.7205], ["O", 0.0514, 0.223, 0.9597], ["O", 0.0038, 0.5429, 0.7908]]}, "definitions": "The barrier for holes is the channel's valence edge less the insulator's, and that for electrons is the insulator's conduction edge less the channel's. By our own rule, the glass's valence edge passes over one filled level for every 20 anions, which in oxides usually puts it 0.2 to 0.7 eV under the highest, and with nitrogen can put it further. Its conduction edge passes over up to as many empty levels that are spread over fewer than ten atoms.", "run_times": ["r²SCAN and HSE06 on the channel's crystal in our DFT code (8 atoms): 26 s on 16 vCPUs (Intel Xeon).", "melt, quench and vibrations of the glass with PET-MAD, 6 runs (110 atoms): 2,266 to 2,457 s each on 4 vCPUs (AMD EPYC).", "r²SCAN relaxation of the glass in our DFT code, 6 runs (110 atoms): 172 to 294 s each on 16 vCPUs (AMD EPYC, Intel Xeon).", "levels of the glass in our DFT code, once with HSE06 and twice with dielectric-dependent PBE0, 6 runs (110 atoms): 344 to 837 s each on 16 vCPUs (AMD EPYC, Intel Xeon).", "melt and quench of the insulator on the channel with PET-MAD, 10 runs (229 atoms): 842 to 1,359 s each on 16 vCPUs (AMD EPYC).", "r²SCAN relaxation of the stack in our DFT code, 10 runs (229 atoms): 112 to 418 s each on 16 vCPUs (AMD EPYC, Intel Xeon)."]}